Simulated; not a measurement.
{"formula": "CaYPdAu", "space_group": "Amm2", "property": "Mössbauer parameters", "of": {"nucleus": "197Au"}, "method": {"name": "r²SCAN", "program": "dft", "known_error": "Those of linear gold(I) were 11 to 38% too small, and those of square-planar gold(III) up to 1.9 mm/s off, most of all where the measured one is near zero."}, "notes": ["Spin–orbit coupling is left out, which can move the gradients at and beside Au. In our tests it moved some heavy elements' by next to nothing, and Bi's in Bi₂Se₃ by over half.", "The line was fitted to shifts from −1.47 to +2.45 mm/s, so one outside that range may be further off."], "structure": {"cell": {"a": 4.489, "b": 3.861, "c": 10.855}, "sites": [["Ca", "2a", 0, 0, 0], ["Y", "2b", 0.5, 0, 0.2783], ["Pd", "2a", 0, 0, 0.7268], ["Au", "2b", 0.5, 0, 0.561]], "relaxed_in": "r²SCAN", "starting_structure": "a calculated one from the Alexandria database"}, "values": {"sites": {"Au": {"isomer_shift_mm_per_s": null, "quadrupole_splitting_mm_per_s": 1.34, "Vzz_1e21_V_per_m2": 12.6, "asymmetry": 0.22, "Vzz_axis": "along b"}}}, "ground_state": {"method": "r²SCAN", "program": "dft", "energy_above_hull_meV_per_atom": 36, "magnetic_order": "none"}, "notes_on_the_results": {"notes": ["The parameters are for atoms at rest. Velocities are for the γ ray of 77.3 keV. The splitting has the sign of eQVzz, for the ground level's tabulated quadrupole moment Q of +547 mb (Stone, IAEA, INDC(NDS)-0833, 2021).", "At Au the isomer shift comes out as +7.07 mm/s.", "By Löwdin's projections in the DFT code, Au's d orbitals hold 9.65 electrons, and dxy + dx²−y² − (dxz + dyz)/2 − dz² is −0.02, with z along the axis of Vzz. These counts move charge from anions to cations, so they compare only between sites with like neighbours, and to about 0.03 electron. A positive imbalance makes Vzz more positive, but uneven p orbitals, which aren't counted, often outweigh it.", "The isomer shift is against a source in Pt, from the density at the nucleus by a straight line that is fitted to the measured shifts of 12 sites. It misses those by nearly a fifth of their range, so the shift isn't given as a value."]}, "run_times": {"this_property": ["r²SCAN single point with electric field gradients (4 atoms, 10,584 k-points): 4.9 min on 4 vCPUs (Intel Xeon).", "r²SCAN single point with electric field gradients on a coarser k-mesh as a check (4 atoms, 4,224 k-points): 76 s on 4 vCPUs (Intel Xeon).", "r²SCAN single point (4 atoms, 2,160 k-points): 65 s on 4 vCPUs (Intel Xeon).", "Together these used 29 vCPU-minutes."]}}